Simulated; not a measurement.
{"formula": "Sc3Co2ZnIn3", "space_group": "P-6", "property": "Bader charges", "method": {"name": "r²SCAN, with Bader's analysis of the density", "program": "our DFT code", "known_error": "In our tests on over 100 crystals, our DFT code's and VASP's mean charges of an element differed by 0.01 e in the median, and by about 0.3 e at most, in perchlorates, where our DFT code's match a calculation with all the electrons."}, "notes": ["Sites are numbered by element in the order of the structure's list, and are given only where an element's atoms differ by 0.05 e or more.", "A Bader charge is not an oxidation state: in a salt it's usually smaller, and in an alloy it also counts how the atoms share the space.", "Our own script averages the atoms' charges, and gives any maximum of the density on a bond between two like atoms of a non-metal or metalloid to those atoms.", "Electrons between the atoms, as in an electride, count as an atom's unless the density has a maximum there.", "The remaining notes are on the crystal's structure and ground state.", "r²SCAN puts the magnetic metals Cr, Fe and Co too low in energy beside many of their compounds, so one that has been made can seem unstable, most of all where that element is among its competing phases.", "r²SCAN can give a metal moments that are too large, or that the real one lacks, and can choose the wrong order."], "caution": "The crystal's structure or ground state is in some doubt; see the notes after the results.", "structure": {"cell": {"a": 7.516, "c": 3.359}, "sites": [["Sc", "3j", 0.0341, 0.4098, 0], ["Co", "1a", 0, 0, 0], ["Co", "1d", "1/3", "2/3", 0.5], ["Zn", "1f", "2/3", "1/3", 0.5], ["In", "3k", 0.2753, 0.2654, 0.5]], "relaxed_in": "r²SCAN", "starting_structure": "a calculated one, made by putting other elements into a structure from the Materials Project or the Crystallography Open Database and relaxing it with the learned potential PET-OMat"}, "values": {"mean_charges_e": {"Sc": 1.47, "Co": -1.11, "Zn": -0.84, "In": -0.45}, "charges_of_unlike_sites_e": {"Co1": -0.74, "Co2": -1.47}, "mean_basin_volumes_Å3": {"Sc": 11.9, "Co": 18.8, "Zn": 22.0, "In": 23.0}}, "ground_state": {"method": "r²SCAN", "program": "our DFT code", "energy_above_hull_meV_per_atom": 37, "magnetic_order": "ferrimagnetic", "kind_of_order_is_decided_in_this_method": false}, "notes_on_the_results": {"notes": ["The remaining notes are on the crystal's structure and ground state.", "The magnetic order is undecided, since the lowest states are too close to rank with confidence."]}, "run_times": {"this_property": ["Our DFT code, r²SCAN single point with Bader charges (9 atoms, 720 k-points, spin-polarised): 46 s on 16 vCPUs (AMD EPYC)."]}}